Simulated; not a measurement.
{"formula": "HfAl", "space_group": "Cmcm", "property": "phonon spectrum", "method": {"name": "harmonic phonons by finite displacements in r²SCAN", "program": "The DFT code for the forces and phonopy 4.13 for the interpolation, with our own scripts for the force constants and sums", "known_error": "In our tests on crystals that r²SCAN makes metals without moments, the entropy at 298 K was typically 2% from the measured one and at worst 13% too low (13 crystals), the highest optical frequency at Γ, without any longitudinal shift, typically 4% and at worst 14% (14), and the zone's boundary wasn't tested."}, "notes": ["The force constants are from frozen waves at 12 distinct wavevectors, on a superlattice that is at least 10 Å across.", "The electrons are smeared by 0.15 eV, which weakens any anomaly that comes from the Fermi surface.", "The sums over the modes are given whether or not the crystal survives to each temperature, and leave out anharmonicity, thermal expansion and the electrons' part.", "The k-points can move a metal's low modes far: in our tests a denser mesh raised one by half in one metal, and made a large imaginary one real in another.", "An instability that the Fermi surface causes between the calculated wavevectors could be missed, as could a weak one to a uniform strain.", "The Debye temperature is that of a Debye spectrum with the same mean frequency, and can lie far from the usual one, which rests on the sound waves.", "The dispersion's lines are in the reciprocal axes of the conventional cell, and run from Γ up to the wave that doubles the primitive cell. A point with * is interpolated, which is least sure for the lowest branches, and can make a real mode imaginary.", "Wavevectors q are in the reciprocal axes of the conventional cell. After ≡ comes the shortest equivalent one.", "The values leave out spin–orbit coupling."], "caution": "The crystal's structure or ground state is in some doubt; see the notes after the results.", "structure": {"cell": {"a": 3.25, "b": 10.818, "c": 4.272}, "sites": [["Hf", "4c", 0, 0.1627, 0.25], ["Al", "4c", 0, 0.4298, 0.25]], "relaxed_in": "r²SCAN", "starting_structure": "a calculated one from the Materials Project"}, "values": {"has_imaginary_modes": false, "highest_frequency_cm-1": 407, "optical_frequencies_at_gamma_cm-1": [91, 111, 120, 241, 241, 288, 289, 340, 407], "frequencies_at_zone_boundary_cm-1": {"q = (1/2, 1/2, 1/2)": [43, 43, 101, 101, 122, 122, 259, 259, 271, 271, 378, 378], "q = (1, 0, 0) ≡ (0, 1, 0)": [69, 70, 87, 93, 107, 136, 238, 246, 269, 285, 338, 406], "q = (1/2, 1/2, 0)": [73, 112, 119, 131, 132, 136, 219, 262, 272, 283, 332, 399], "q = (1, 0, 1/2) ≡ (0, 1, 1/2)": [95, 95, 115, 115, 123, 123, 229, 229, 274, 274, 380, 380], "q = (0, 0, 1/2)": [99, 99, 111, 111, 118, 118, 232, 232, 277, 277, 381, 381]}, "dispersion_cm-1": {"(ζ, 0, 0)": {"ζ = 0": [0, 0, 0, 91, 111, 120, 241, 241, 288, 289, 340, 407], "ζ = 1/4*": [71, 88, 90, 109, 122, 123, 234, 252, 282, 287, 338, 403], "ζ = 1/2": [85, 104, 124, 127, 131, 136, 220, 263, 273, 284, 331, 399], "ζ = 3/4*": [88, 109, 109, 110, 114, 141, 230, 256, 274, 285, 336, 404], "ζ = 1": [69, 70, 87, 93, 107, 136, 238, 246, 269, 285, 338, 406]}, "(0, ζ, 0)": {"ζ = 0": [0, 0, 0, 91, 111, 120, 241, 241, 288, 289, 340, 407], "ζ = 1/4*": [22, 22, 40, 92, 110, 122, 240, 242, 286, 288, 340, 407], "ζ = 1/2": [42, 43, 74, 93, 105, 127, 239, 244, 279, 287, 340, 406], "ζ = 3/4*": [60, 61, 91, 98, 98, 133, 238, 245, 272, 286, 339, 406], "ζ = 1": [69, 70, 87, 93, 107, 136, 238, 246, 269, 285, 338, 406]}, "(0, 0, ζ)": {"ζ = 0": [0, 0, 0, 91, 111, 120, 241, 241, 288, 289, 340, 407], "ζ = 1/8*": [29, 40, 48, 94, 114, 119, 240, 240, 283, 287, 346, 406], "ζ = 1/4*": [58, 75, 86, 99, 117, 120, 236, 237, 275, 284, 358, 401], "ζ = 3/8*": [82, 102, 105, 106, 112, 123, 233, 233, 274, 281, 370, 393], "ζ = 1/2": [99, 99, 111, 111, 118, 118, 232, 232, 277, 277, 381, 381]}}, "density_of_states": {"bin_width_cm-1": 25, "percent_of_modes": [0, 1, 6, 12, 22, 9, 0, 0, 1, 11, 11, 11, 0, 4, 4, 6, 3]}, "mean_frequency_cm-1": 201, "mean_frequency_by_element_cm-1": {"Hf": 112, "Al": 290}, "debye_temperature_of_the_mean_frequency_K": 385, "widest_gap_cm-1": 77, "branch_groups": [{"branches": 6, "range_cm-1": [0, 142], "kinetic_energy_percent": {"Hf": 95}}, {"branches": 4, "range_cm-1": [219, 289], "kinetic_energy_percent": {"Al": 93}}, {"branches": 2, "range_cm-1": [331, 407], "kinetic_energy_percent": {"Al": 98}}], "zero_point_energy_meV_per_atom": 37.3, "vibrational_free_energy_meV_per_atom": {"50 K": 37, "100 K": 33, "200 K": 16, "298 K": -11, "600 K": -136, "1000 K": -361}, "vibrational_entropy_J_per_K_mol_atoms": {"50 K": 3.2, "100 K": 10.2, "200 K": 22.3, "298 K": 30.9, "600 K": 47.5, "1000 K": 60.0}, "isochoric_heat_capacity_J_per_K_mol_atoms": {"50 K": 6.7, "100 K": 13.8, "200 K": 20.5, "298 K": 22.7, "600 K": 24.3, "1000 K": 24.7}, "isochoric_specific_heat_at_298_K_J_per_g_K": 0.221, "mean_on_site_force_constant_N_per_m": {"Hf": 152, "Al": 142}, "rms_displacement_along_one_axis_at_298_K_Å": {"Hf": 0.068, "Al": 0.078}, "rms_displacement_along_one_axis_at_0_K_Å": {"Hf": 0.031, "Al": 0.049}, "rms_displacement_by_axis_at_298_K_Å": {"Hf": {"a": 0.064, "b": 0.066, "c": 0.074}, "Al": {"a": 0.094, "b": 0.071, "c": 0.065}}}, "ground_state": {"method": "r²SCAN", "program": "dft", "energy_above_hull_meV_per_atom": 20, "magnetic_order": "none"}, "notes_on_the_results": {"notes": ["The zone's boundary is listed only where a wave doubles the cell. The softest mode there has 85% of its kinetic energy on Hf and 15% on Al.", "The remaining notes are on the crystal's structure and ground state.", "Learned potentials relaxed some other structures of this formula and put them higher, and DFT didn't calculate them, so one may still be lower."]}, "run_times": {"this_property": ["r²SCAN single point (4 atoms, 2,304 k-points): 35 s on 4 vCPUs (AMD EPYC).", "r²SCAN single point, 42 runs: from 25 s (4 atoms, 2,304 k-points) to 3.2 min (16 atoms, 576 k-points) on 16 vCPUs, summing to 61 min.", "phonopy, phonon spectrum and thermal properties from given force constants (4 atoms): 1 s on 4 vCPUs (AMD EPYC).", "phonopy, phonon density of states from given force constants (4 atoms): 1 s on 4 vCPUs (AMD EPYC).", "phonopy, phonon dispersion from given force constants (4 atoms): 1 s on 4 vCPUs (AMD EPYC).", "Together these used 16 vCPU-hours."]}}